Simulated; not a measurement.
{"formula": "Pd12CuBi3", "space_group": "P4/mmm", "property": "Bader charges", "method": {"name": "r²SCAN, with Bader's analysis of the density", "program": "our DFT code", "known_error": "In our tests on over 100 crystals, our DFT code's and VASP's mean charges of an element differed by 0.01 e in the median, and by about 0.3 e at most, in perchlorates, where our DFT code's match a calculation with all the electrons."}, "notes": ["Sites are numbered by element in the order of the structure's list, and are given only where an element's atoms differ by 0.05 e or more.", "A Bader charge is not an oxidation state: in a salt it's usually smaller, and in an alloy it also counts how the atoms share the space.", "Our own script averages the atoms' charges, and gives any maximum of the density on a bond between two like atoms of a non-metal or metalloid to those atoms.", "Electrons between the atoms, as in an electride, count as an atom's unless the density has a maximum there.", "The values leave out spin–orbit coupling."], "structure": {"cell": {"a": 4.056, "c": 16.011}, "sites": [["Pd", "1a", 0, 0, 0], ["Pd", "1b", 0, 0, 0.5], ["Pd", "2g", 0, 0, 0.2477], ["Pd", "4i", 0, 0.5, 0.1124], ["Pd", "4i", 0, 0.5, 0.3718], ["Cu", "1c", 0.5, 0.5, 0], ["Bi", "1d", 0.5, 0.5, 0.5], ["Bi", "2h", 0.5, 0.5, 0.2324]], "relaxed_in": "r²SCAN", "starting_structure": "a calculated one from the Alexandria database"}, "values": {"mean_charges_e": {"Pd": -0.2, "Cu": 0.26, "Bi": 0.71}, "charges_of_unlike_sites_e": {"Pd1": -0.11, "Pd2": -0.23, "Pd3": -0.23, "Pd4": -0.19, "Pd5": -0.2}, "mean_basin_volumes_Å3": {"Pd": 16.3, "Cu": 11.8, "Bi": 18.5}}, "ground_state": {"method": "r²SCAN", "program": "our DFT code", "energy_above_hull_meV_per_atom": 10, "magnetic_order": "none"}, "run_times": {"this_property": ["Our DFT code, r²SCAN single point with Bader charges (16 atoms, 768 k-points): 18 s on 16 vCPUs (AMD EPYC)."]}}